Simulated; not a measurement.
{"subject": "Segregation of O as an interstitial to the (114)[1-10] symmetric tilt boundary of WSi2 (C11b)", "series": ["Guests as interstitials at the (114)[1-10] symmetric tilt boundary of WSi2 (C11b), in which the guest changes", "O as an interstitial at the grain boundaries of WSi2 (C11b), in which the boundary changes"], "method": "Plane-wave PAW r²SCAN, at a cutoff of 540 eV, with no spin–orbit coupling, zero-point energy or entropy. The periodic cell has 144 sites and one guest for every 0.82 nm² of the boundary, 9.1 Å from its images. Its size is fixed, and its second boundary, whose atoms are held, is 12.0 Å away. The learned potential PET-MAD proposed forms at the boundary from 66 starts. r²SCAN relaxed 8 of those forms, mostly the likeliest to be lowest. The perfect crystal, in a cell of 81 sites, was searched likewise. The potential also started the guest on the host's sites, with that atom pushed into a hole or onto the face, and in further holes. Forms that DFT found lower from those are included. Throughout, the perfect crystal included, the guest is an added atom. It may prefer another sort of site, which isn't compared here. A guest beside a vacancy wasn't tried, and a large one may lie lower there. Relaxations ran to 0.015 eV/Å, looser than the program's default, on 4 k-points with a Gaussian smearing of 0.25 eV. Each energy is a single point on 29 k-points, at a smearing of 0.15 eV, with a search for lower electronic states, extrapolated to no smearing. In those the program solves a few k-points and interpolates to the rest, which isn't its default, and the search's trials take a coarser mesh. The other cells' meshes are about as dense. The other methods are such single points on r²SCAN's lowest structures, scaled to their own volume of WSi2: PBEsol (510 eV, lengths × 0.9988) and RPBE (510 eV, lengths × 1.011). Neighbours are an element's atoms up to 1.25 times as far as its nearest. A segregation energy is a form's energy less that of the guest's lowest form in the perfect crystal, so a negative one means that the boundary binds it. The perfect crystal's lowest form was also relaxed in r²SCAN in a cell of 432 sites. That changes its lowest energy by -0.09 eV in r²SCAN, -0.08 eV in PBEsol and -0.08 eV in RPBE, and the segregation energies count from there. Whether the guest would dissolve or precipitate isn't tested.", "known_errors": "In our tests on 6 cases in conducting compounds, twice the area moved the lowest segregation energy by 0.03 eV on average (3% of the mean size, and at most 0.05 eV), and the change in the work of separation by 0.02 eV on average (2% of the mean size, and at most 0.03 eV). Harder searches on other potentials found a form over 0.05 eV lower, in the bulk or at the boundary, in 1 of 20 random cases, and on the faces in 1 of 20. The wider cells were of NiAl, RuAl and TiN, the searches were in those, ZrN and TaN, and neither had a silicide or an antisite. An added guest in a conducting compound has many forms. In MoSi2 and WSi2 a defect's energy can converge slowly with the cell's size. So a weak binding's sign may differ at a lower coverage. ", "lab_check": "Too few measurements could be compared to pass or fail our segregation energies in conducting compounds. Against the only one, a loosely measured free energy in NiAl, r²SCAN bound the guest too strongly, by 438% of the measured size.", "clean_boundary": {"method": "r²SCAN", "crystal": "C11b", "disorientation_deg": 81.48, "energy_J_m2": 2.038, "excess_volume_A": 0.17, "work_of_separation_J_m2": 3.56, "roomiest_hole_radius_A": 2.04, "roomiest_hole_radius_in_the_bulk_A": 1.74, "repeat_in_coincidence_cells": 1, "found_by": "A search of 1,028 trials on interatomic potentials, ranked by the learned PET-MAD, varied the grains' slide, the boundary's number of atoms and its repeat, at the crystal's composition. r²SCAN relaxed the lowest candidates, and this is the lowest of those that ended soundly, or the simplest that ties with it. Another form lies within 3% of its energy."}, "in_the_perfect_crystal": [{"form": "interstitial", "r²SCAN": {"nearest_site_of_the_clean_cell_A": 1.66, "guest_to_neighbours_A": {"Si": [1.8, 1.8], "W": [2.04, 2.04]}, "guest_Voronoi_volume_A3": 8.8, "largest_move_of_the_host_A": 0.23, "guest_Bader_charge_e": -1.68}}, {"form": "interstitial", "r²SCAN": {"nearest_site_of_the_clean_cell_A": 1.21, "guest_to_neighbours_A": {"Si": [1.59, 1.73], "W": [1.98]}, "guest_Voronoi_volume_A3": 9.4, "largest_move_of_the_host_A": 0.43, "guest_Bader_charge_e": -1.73, "above_the_lowest_eV": 0.15}}], "at_the_boundary": [{"form": "interstitial, on the plane", "such_places_per_nm2": 3.68, "r²SCAN": {"nearest_site_of_the_clean_cell_A": 1.31, "guest_to_neighbours_A": {"Si": [1.65, 1.77]}, "guest_Voronoi_volume_A3": 10.5, "largest_move_of_the_host_A": 0.36, "guest_Bader_charge_e": -1.7, "segregation_energy_eV": -2.87}}, {"form": "interstitial, 0.2 Å from the plane", "such_places_per_nm2": 3.68, "r²SCAN": {"nearest_site_of_the_clean_cell_A": 1.29, "guest_to_neighbours_A": {"Si": [1.66, 1.72, 1.96]}, "guest_Voronoi_volume_A3": 10.4, "largest_move_of_the_host_A": 0.48, "guest_Bader_charge_e": -1.79, "segregation_energy_eV": -2.77}}, {"form": "interstitial, 0.8 Å from the plane", "such_places_per_nm2": 3.68, "r²SCAN": {"nearest_site_of_the_clean_cell_A": 1.5, "guest_to_neighbours_A": {"Si": [1.71, 1.77, 1.95], "W": [2.1]}, "guest_Voronoi_volume_A3": 10.2, "largest_move_of_the_host_A": 0.43, "guest_Bader_charge_e": -1.75, "segregation_energy_eV": -2.43}}, {"form": "interstitial, 0.5 Å from the plane", "such_places_per_nm2": 3.68, "r²SCAN": {"nearest_site_of_the_clean_cell_A": 1.35, "guest_to_neighbours_A": {"Si": [1.67, 1.73], "W": [2.05]}, "guest_Voronoi_volume_A3": 10.1, "largest_move_of_the_host_A": 0.35, "guest_Bader_charge_e": -1.71, "segregation_energy_eV": -2.31}}, {"form": "interstitial, 0.8 Å from the plane", "such_places_per_nm2": 3.68, "r²SCAN": {"nearest_site_of_the_clean_cell_A": 1.45, "guest_to_neighbours_A": {"Si": [1.73, 1.78], "W": [2.1, 2.16]}, "guest_Voronoi_volume_A3": 10.1, "largest_move_of_the_host_A": 0.28, "guest_Bader_charge_e": -1.67, "segregation_energy_eV": -2.08}}, {"form": "interstitial, 1.8 Å from the plane", "such_places_per_nm2": 3.68, "r²SCAN": {"nearest_site_of_the_clean_cell_A": 1.66, "guest_to_neighbours_A": {"Si": [1.79, 1.8], "W": [2.12, 2.14]}, "guest_Voronoi_volume_A3": 9.4, "largest_move_of_the_host_A": 0.44, "guest_Bader_charge_e": -1.65, "segregation_energy_eV": -1.64}}], "lowest_form": {"segregation_energy_eV": {"r²SCAN": -2.87, "PBEsol": -2.46, "RPBE": -2.48}, "agreement": "The methods agree on the sign. In r²SCAN, PBEsol and RPBE the boundary binds the guest. They span 0.41 eV, or 14% of the largest."}, "cohesion": {"method": "The cell is parted at the weakest cut that was found for the clean boundary (others may be as weak) by 13 Å of vacuum, with a dipole correction, and relaxed. The change in the work of separation is the guest's energy on the faces less that in its lowest form at the boundary (Rice and Wang's measure), so a positive one strengthens it and a negative one embrittles it. This is ideal brittle parting, with no plasticity, and it matters only as far as the guest gathers there. r²SCAN relaxed 4 of the potential's forms on the faces.", "lab_check": "Too few measurements could be compared to pass or fail our changes to cohesion in conducting compounds. r²SCAN had the right sign for 0 of 2 guests that mechanical tests find to strengthen NiAl's boundaries, or for 2 of 2 with the guest left where the cut finds it. No other compound was checked.", "with_the_guest_in_its_lowest_form_on_or_just_under_either_face": {"form": "added, in the outermost plane of a face that ends in Si, with an atom of Si pushed out of its site", "r²SCAN": {"site_without_the_guest": {"neighbours": "1 Si at a mean 2.32 Å and 3 W at a mean 2.58 Å"}, "guest_to_the_pushed_atom_A": 3.89, "guest_off_that_site_A": 1.59, "guest_to_neighbours_A": {"Si": [1.73], "W": [1.87]}, "largest_move_of_the_host_but_for_the_pushed_atom_A": 0.55, "guest_Bader_charge_e": -1.36, "change_in_work_function_eV": 0.19, "segregation_energy_eV": -5.19}, "change_in_work_of_separation_eV_per_guest": {"r²SCAN": -2.32, "PBEsol": -2.54, "RPBE": -2.52}, "at_this_coverage": {"r²SCAN": {"J_m2": -0.46, "percent_of_the_clean_work": -12.8}}, "agreement": "The methods agree on the sign. In r²SCAN, PBEsol and RPBE it lowers the work of separation of the boundary. They span 0.22 eV, or 9% of the largest."}, "with_the_guest_left_where_that_cut_finds_it": {"form": "added, 0.7 Å beyond the outermost plane of a face that ends in Si", "r²SCAN": {"guest_to_neighbours_A": {"Si": [1.64], "W": [2.0]}, "largest_move_of_the_host_A": 0.39, "guest_Bader_charge_e": -1.42, "change_in_work_function_eV": 0.1, "segregation_energy_eV": -4.96}, "change_in_work_of_separation_eV_per_guest": {"r²SCAN": -2.09, "PBEsol": -2.22, "RPBE": -2.28}, "at_this_coverage": {"r²SCAN": {"J_m2": -0.41, "percent_of_the_clean_work": -11.5}}, "agreement": "The methods agree on the sign. In r²SCAN, PBEsol and RPBE it lowers the work of this parting, which isn't the easiest. They span 0.19 eV, or 8% of the largest."}}, "structure": {"about": "The lowest form at the boundary, relaxed in r²SCAN, in Å, from the guest outwards. The boundary is normal to z.", "cell": [[6.813, -5.988, 0.0], [6.813, 5.988, 0.0], [0.0, 0.0, 24.01]], "atoms": "O 0.00 0.00 0.00; Si -0.23 0.99 1.30; Si 1.74 -0.18 0.25; W -1.52 1.29 -1.18; Si 0.11 -2.25 -0.76; Si -0.14 -1.98 1.66; Si -1.79 -1.24 -1.73; W 0.47 -0.41 -2.75; Si -2.99 -0.26 0.07; Si 0.62 2.17 -2.02; W 2.09 1.59 2.09; Si 2.70 -1.17 -1.67; W -0.05 3.36 0.56; W 2.91 1.38 -1.15; Si 2.11 -0.99 2.55; W 2.19 -2.64 0.56; W -0.16 -0.16 3.53; W -2.48 1.58 2.03; W -2.31 -2.67 0.55; Si -2.40 -0.98 2.51; Si -0.15 2.49 3.11; Si -1.76 0.49 -3.62; Si 0.55 -2.96 -3.14; Si -2.15 3.71 -0.78; Si 4.27 0.83 1.04; Si 2.42 3.79 -0.75; Si 2.77 0.50 -3.60; Si -1.69 -3.85 -1.97; Si -1.71 3.02 -3.13; Si 0.53 1.35 -4.59; W 0.64 -4.64 -1.16; W -4.05 -0.37 -2.61; Si -0.17 -2.74 4.05; W -0.21 -4.45 2.03; Si 2.14 4.10 1.62; Si -3.96 2.16 -1.94; W -1.75 -2.11 -4.10; Si -4.81 0.82 1.02; Si 2.11 0.70 4.50; Si 4.40 -1.88 1.60; Si 0.50 4.80 -1.69; Si 2.09 -3.57 3.01; Si -2.44 0.70 4.48; Si 2.83 3.04 -3.14; Si 0.53 -1.23 -5.08; Si -2.43 -3.56 3.02; W 2.81 -2.09 -4.07; W 4.37 -0.15 3.50; Si -0.15 5.01 2.53; Si 2.12 3.28 4.04; W 5.02 -0.39 -2.60; W 0.54 3.90 -4.07; Si -0.17 1.55 5.51; W 2.10 -1.87 5.00; Si -2.45 3.27 4.03; W -4.70 -0.14 3.50; W -2.44 -1.87 5.00; Si -0.17 -1.03 5.99; Si 6.08 -0.26 0.06; Si -4.02 1.36 -4.56; W -1.75 2.20 -5.57; Si -1.75 -0.38 -6.07; W -0.17 4.13 5.01; Si -4.01 -1.22 -5.05; Si 0.51 -5.49 -3.59; W 2.80 2.20 -5.58; Si 2.80 -0.38 -6.06; W 0.53 -3.80 -5.58; Si -0.17 -5.29 4.48; Si 5.06 1.34 -4.56; W 0.53 0.47 -7.06; Si 4.37 1.55 5.50; W 2.10 2.39 6.47; Si 0.53 3.04 -6.54; Si 5.07 -1.23 -5.04; Si 2.10 -0.18 6.99; W -2.44 2.39 6.46; Si -1.75 -2.96 -6.55; W -0.17 -3.60 6.46; Si -4.71 1.55 5.49; Si -2.44 -0.18 6.99; Si 4.37 -1.02 5.98; Si -4.71 -1.02 5.98; Si 2.79 -2.95 -6.54; Si 0.52 -2.09 -7.56; W -0.17 0.68 7.96; W -4.01 0.48 -7.04; Si -0.16 3.23 7.48; Si 2.10 -2.76 7.47; Si -1.75 1.35 -8.00; Si -2.44 -2.76 7.47; Si 2.80 1.35 -8.00; Si -0.15 -1.92 8.44; Si -1.75 3.90 -7.55; W 5.07 0.47 -7.04; Si -6.29 -0.38 -6.06; W -1.76 -1.24 -8.53; Si -4.02 -2.09 -7.55; W 2.78 -1.24 -8.53; Si -0.17 5.81 7.00; W 4.37 0.68 7.96; Si 0.53 -4.64 -8.00; W -4.71 0.68 7.95; Si 2.09 1.54 8.90; Si 0.53 2.19 -9.02; Si -2.46 1.54 8.90; Si 0.47 -0.39 -9.51; Si 2.12 4.07 8.44; Si 4.39 -1.92 8.44; W 2.14 -1.05 9.42; W 0.51 4.75 -8.53; W -2.40 -1.04 9.42; Si -1.74 -3.80 -9.02; Si -0.19 -4.45 8.90; Si -4.01 2.19 -9.02; Si -0.19 2.41 10.04; Si -0.15 -0.24 10.33; Si -4.07 -0.39 -9.50; W 0.57 -2.95 -9.98; Si -1.82 0.52 -10.38; W -1.70 3.04 -9.98; W -0.13 4.94 9.42; Si 2.72 0.52 -10.38; Si 5.02 -0.39 -9.50; W 2.85 3.04 -9.98; Si 2.08 -3.58 10.04; Si -2.46 -3.58 10.04; W -0.25 -2.80 10.86; Si 4.39 -0.24 10.33; Si -1.63 -2.19 -11.00; Si -4.69 -0.24 10.33; Si -2.09 0.78 11.27; W 2.03 3.19 10.86; Si 2.45 0.78 11.27; W 0.32 1.29 -11.49; Si 2.91 -2.19 -11.00; W -2.52 3.19 10.86; Si 0.64 3.80 -11.00; Si 0.45 -5.47 -10.38; Si 1.03 -1.13 -11.88; W -4.22 1.29 -11.49; Si 0.18 -5.21 11.27; Si -3.51 -1.13 -11.88; W 4.86 1.29 -11.49; Si -1.24 4.86 -11.88"}, "run_times": ["relaxations with the learned potential PET-MAD, which propose the guest's sites, 4 runs (81 to 144 atoms): 178 to 248 s each on 16 vCPUs (AMD EPYC, Intel Xeon).", "r²SCAN relaxation, 31 runs (81 to 145 atoms): 77 to 922 s each on 8 vCPUs (AMD EPYC, Intel Xeon).", "r²SCAN single point, with a search for lower electronic states, in the DFT code, 5 runs (81 to 82 atoms): 323 to 414 s each on 8 vCPUs (AMD EPYC, Intel Xeon).", "PBEsol stresses of the perfect crystal, for its lattice, in the DFT code (3 atoms): 22 s on 16 vCPUs (AMD EPYC).", "PBEsol single point, with a search for lower electronic states, in the DFT code, 4 runs (81 to 82 atoms): 160 to 275 s each on 8 vCPUs (AMD EPYC, Intel Xeon).", "RPBE stresses of the perfect crystal, for its lattice, in the DFT code (3 atoms): 25 s on 16 vCPUs (AMD EPYC).", "RPBE single point, with a search for lower electronic states, in the DFT code, 4 runs (81 to 82 atoms): 122 to 295 s each on 8 vCPUs (AMD EPYC, Intel Xeon).", "r²SCAN single point, with a search for lower electronic states, in the DFT code, 3 runs (144 to 145 atoms): 30 to 55 s each on one H200.", "r²SCAN single point, with a search for lower electronic states, in the DFT code, 6 runs (145 atoms): 406 to 677 s each on 16 vCPUs (AMD EPYC, Intel Xeon).", "PBEsol single point, with a search for lower electronic states, in the DFT code, 4 runs (144 to 145 atoms): 17 to 34 s each on one H200.", "RPBE single point, with a search for lower electronic states, in the DFT code, 4 runs (144 to 145 atoms): 22 to 37 s each on one H200.", "r²SCAN single point, with a search for lower electronic states, in the DFT code, 3 runs (145 to 433 atoms): 66 to 78 s each on one H100.", "PBEsol single point, with a search for lower electronic states, in the DFT code, 3 runs (145 to 433 atoms): 27 to 41 s each on one H100.", "RPBE single point, with a search for lower electronic states, in the DFT code, 3 runs (145 to 433 atoms): 32 to 44 s each on one H100.", "r²SCAN relaxation (433 atoms): 20 s on one H100."]}